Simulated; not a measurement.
{"formula": "Ac2MgIrO6", "space_group": "P2_1/c", "property": "electric field gradients and quadrupole couplings", "method": {"name": "r²SCAN", "program": "dft", "known_error": "These runs use the DFT code's usual PAW data, as the ground state did."}, "notes": ["The gradients are for atoms at rest. Vzz is the tensor's principal value of largest size. A coupling is the size of eQVzz/h, for the isotope's tabulated quadrupole moment Q (Stone, IAEA, INDC(NDS)-0833, 2021). A site's number counts its element's sites in the structure's order.", "Spin–orbit coupling is left out, which can move the gradients at and beside Ir. In our tests it moved some heavy elements' by next to nothing, and Bi's in Bi₂Se₃ by over half.", "We haven't compared a gradient at Ac with measurement, so the known error doesn't cover it.", "The gradients are those of the magnetic state, whose order, uneven filling of the orbitals or slight distortion can give a site a gradient or an asymmetry that the structure's symmetry forbids. Where it makes a site's atoms differ, the largest is given. An NQR line leaves out the hyperfine field of that order, which would split it.", "The gradient at Ir depends on how its open d shell is filled, which spin–orbit coupling, left out here, can change. In our tests on four salts of Fe with nearly degenerate d orbitals, the splittings were mostly 1.6 to 3 times too large.", "The remaining notes are on the crystal's structure and ground state.", "Without a U, r²SCAN can turn an insulating oxide or halide with moments into a metal.", "The magnetic orders were compared without spin–orbit coupling, which is strong on Ir, and can change which is lowest.", "r²SCAN can give a metal moments that are too large, or that the real one lacks, and can choose the wrong order."], "caution": "Some of these results are doubtful; see the notes after them.", "values": {"sites": {"Mg": {"Vzz_1e21_V_per_m2": 0.48, "asymmetry": 0.74, "isotope": "25Mg", "quadrupole_coupling_size_MHz": 2.32, "highest_NQR_line_MHz": 0.642}, "Ac": {"Vzz_1e21_V_per_m2": -14.2, "asymmetry": 0.43}, "Ir": {"Vzz_1e21_V_per_m2": -27.3, "asymmetry": 0.09, "Vzz_axis": "at 85° to its shortest bond (to O)", "isotope": "191Ir", "quadrupole_coupling_size_MHz": 538, "highest_NQR_line_MHz": 269}, "O1": {"Vzz_1e21_V_per_m2": 6.93, "asymmetry": 0.43, "isotope": "17O", "quadrupole_coupling_size_MHz": 4.29, "highest_NQR_line_MHz": 1.24}, "O2": {"Vzz_1e21_V_per_m2": 8.01, "asymmetry": 0.13, "isotope": "17O", "quadrupole_coupling_size_MHz": 4.96, "highest_NQR_line_MHz": 1.48}, "O3": {"Vzz_1e21_V_per_m2": 7.16, "asymmetry": 0.47, "isotope": "17O", "quadrupole_coupling_size_MHz": 4.43, "highest_NQR_line_MHz": 1.28}}}, "structure": {"cell": {"a": 5.762, "b": 5.637, "c": 9.825, "beta": 126.1}, "sites": [["Mg", "2a", 0, 0, 0], ["Ac", "4e", 0.2534, 0.0095, 0.7501], ["Ir", "2d", 0.5, 0, 0.5], ["O", "4e", 0.1929, 0.0021, 0.2529], ["O", "4e", 0.2714, 0.7376, 0.0345], ["O", "4e", 0.2944, 0.2444, 0.0315]], "relaxed_in": "r²SCAN", "starting_structure": "a guess, made by putting other elements into another crystal's structure, and relaxing or resizing it with learned potentials"}, "ground_state": {"method": "r²SCAN", "program": "dft", "energy_above_hull_meV_per_atom": 0, "magnetic_order": "ferromagnetic"}, "notes_on_the_results": {"notes": ["Among the atoms of Ir, Vzz lies along 2 different directions.", "By Löwdin's projections in the DFT code, Ir's d orbitals hold 7.02 electrons, and dxy + dx²−y² − (dxz + dyz)/2 − dz² is −0.47, with z along the axis of Vzz. These counts move charge from anions to cations, so they compare only between sites with like neighbours, and to about 0.03 electron. A positive imbalance makes Vzz more positive, but uneven p orbitals, which aren't counted, often outweigh it.", "The gradient at Ir is less sure than the known error says.", "At Mg, Ac, O1, O2 and O3, a coarser mesh of k-points may change the gradient by up to a quarter, or by 0.04 × 10²¹ V/m² where it is small.", "The remaining notes are on the crystal's structure and ground state.", "We don't give the band gap with spin–orbit coupling, which is in doubt."]}, "run_times": {"this_property": ["r²SCAN single point with electric field gradients (20 atoms, 756 k-points, spin-polarised): 4.5 min on 16 vCPUs (Intel Xeon).", "r²SCAN single point with electric field gradients on a coarser k-mesh as a check (20 atoms, 350 k-points, spin-polarised): 2.5 min on 16 vCPUs (Intel Xeon).", "r²SCAN single point (20 atoms, 400 k-points, spin-polarised): 2.5 min on 16 vCPUs (Intel Xeon).", "Together these used 2.5 vCPU-hours."]}}